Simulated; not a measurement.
{"conductor": "Cu (fcc)", "grain_boundary": "asymmetric 52.2° boundary (3 -4 0)/(2 -11 10) (Σ75)", "guest": "H", "series": ["One H atom in each repeat of the asymmetric 52.2° boundary (3 -4 0)/(2 -11 10) (Σ75) of Cu (fcc)"], "method_of_the_energies": "Plane-wave PAW DFT in our DFT code, at 0 K, without vibrations or spin–orbit coupling. The periodic cell has 251 atoms, and two boundaries about 15 Å apart, which an inversion makes alike. r²SCAN relaxed its atoms (to 0.015 eV/Å, on a coarser mesh, and without the program's test for saddles) and its third vector. The energies are single points on a mesh of 20 k-points in the whole zone, in a single layer along the normal, with a Gaussian smearing of 0.15 eV extrapolated to none, and with the search for lower electronic states on. Those in PBEsol and RPBE are on r²SCAN's structures, scaled evenly to each method's own bulk volume. The plane waves fade out smoothly around 540 eV in r²SCAN, 510 eV in PBEsol and 510 eV in RPBE. The segregation energy is the cost of moving the guest to the boundary from the perfect crystal, so a negative one favours the boundary. In the perfect crystal the guest has the lowest of 3 forms that r²SCAN relaxed, in holes that a learned potential proposed or in an atom's place. That cell is fixed, and has 144 sites and 78 k-points. Any of the host's atoms that are gained or lost count at the bulk's energy. The clean boundary has the same cutoffs and k-points.", "method_of_the_resistance": "Landauer transmission at zero bias between two semi-infinite perfect crystals, from plane-wave PAW DFT in our DFT code, in r²SCAN, PBEsol and LAK (the meta-GGA of Lebeda, Aschebrock and Kümmel), all on one structure. The junction's potential comes from a slab of 379 atoms, with about 15 Å or more of each crystal, k-points that span 38 Å or more, a Gaussian smearing of 0.1 eV and no search for lower electronic states. Each crystal's potential comes from a bulk run of its own. The plane waves fade out smoothly around 540 eV in r²SCAN, 510 eV in PBEsol and 570 eV in LAK. The conductance per area, G, is averaged over the electrons' energies at 300 K, with the atoms at rest, and is summed over 62 inequivalent k-points in r²SCAN, on a fixed mesh of 12×10. With G₁ and G₂ the perfect crystals' ballistic conductances, the specific resistance is 1/G − (1/G₁ + 1/G₂)/2, a formula that takes the arriving electrons' directions to be randomised. 1 fΩ m² is 10⁻¹⁵ Ω m². The junction is one boundary of the periodic cell, cut midway to the next on each side, and not relaxed again. The program's second, refined self-consistent run was left out.", "structure_found_by": "The clean boundary is the lowest that r²SCAN relaxed after a search on learned potentials. The learned potential PET-MAD relaxed one H atom in each of 176 of the boundary's holes, which gave 151 unlike sites that lie within 4 Å of its plane and beside a disturbed atom. This series takes that potential's three lowest, and others spread evenly over its ranks. This one was number 2 from the lowest, and r²SCAN relaxed it, with no annealing. The guests repeat with the cell.", "tests": "For three lone O and C atoms at such boundaries in Ru and Cu, finer meshes at the boundary changed the segregation energy by at most 0.025 eV (2.5%). A finer sum over k-points, with 15 Å of each crystal in place of 11, changed the added resistance by at most 3% of itself. Thicker grains weren't tested with a guest. Without one, grains about 1.7 times as thick changed the resistance by 7% in MoSi2, by 4% in Cu and by under 2% in seven other conductors. On 15 ordered grain boundaries in 11 conductors, 25 Å of each crystal in the slab changed the resistance by at most 0.5%. As a second code, SIESTA with TBtrans repeated 21 of our smaller general boundaries and faults in PBEsol, on the same structures and by the same formula. Of those, 9 had guests, and all were drawn at random. Our DFT code's whole resistance differed from SIESTA's by a median 0.9%, and by at most 19%.", "lab_check": "We found no usable measurement of what a known amount of an impurity adds to a boundary's resistance. On elemental metals' clean boundaries this method missed its lab check, as in earlier studies, since real polycrystals resisted up to several times as much. These energies haven't been compared with measurements.", "geometry": {"chosen": "At random, from the boundaries with unlike planes on the two sides that fit a small periodic cell, are turned by over 15° and lie over 10° from a symmetric one, leaving out those near Σ3 to Σ11. It stands for a general boundary, but isn't a draw from a real film's.", "lower grain": {"plane": "(3 -4 0)", "along_x": "[4 3 1]"}, "upper grain": {"plane": "(2 -11 10)", "along_x": "[5 0 -1]"}, "disorientation_deg": 52.2, "that_smallest_equivalent_rotation's_axis_from_the_boundary's_normal_deg": 90, "sigma": 75, "largest_strain_of_either_grain_in_the_plane_percent": 0.0, "r²SCAN_lattice_constants_A": [3.576, 3.576, 3.576]}, "guests_per_nm2": 1.04, "segregation_energy_eV": {"r²SCAN": -0.25, "PBEsol": -0.23, "RPBE": -0.2}, "resistance": {"r²SCAN": {"specific_resistance_fOhm_m2": 0.222, "conductance_per_fOhm_m2": 0.9272, "perfect_crystal's_ballistic_conductance_per_fOhm_m2": 1.17, "percent_of_channels_reflected": 20.6, "percent_that_must_reflect_for_want_of_a_channel_at_the_same_wavevector_of_this_cell": 3.0, "change_in_the_resistance_on_every_other_k_point_percent": 0.5}, "PBEsol": {"specific_resistance_fOhm_m2": 0.219, "conductance_per_fOhm_m2": 0.931, "perfect_crystal's_ballistic_conductance_per_fOhm_m2": 1.17, "percent_of_channels_reflected": 20.4, "percent_that_must_reflect_for_want_of_a_channel_at_the_same_wavevector_of_this_cell": 3.0, "change_in_the_resistance_on_every_other_k_point_percent": 0.5}, "LAK": {"specific_resistance_fOhm_m2": 0.231, "conductance_per_fOhm_m2": 0.919, "perfect_crystal's_ballistic_conductance_per_fOhm_m2": 1.17, "percent_of_channels_reflected": 21.2, "percent_that_must_reflect_for_want_of_a_channel_at_the_same_wavevector_of_this_cell": 3.0, "change_in_the_resistance_on_every_other_k_point_percent": 0.0}}, "its_range_across_methods_as_percent_of_their_mean": 5.4, "resistivity_that_one_such_boundary_across_a_line_every_10_nm_would_add_uOhm_cm": {"r²SCAN": 2.22, "PBEsol": 2.19, "LAK": 2.31}, "the_clean_boundary": {"r²SCAN_energy_J_m2": 0.93, "specific_resistance_fOhm_m2": {"r²SCAN": 0.196, "PBEsol": 0.195, "LAK": 0.202}}, "added_resistance": {"fOhm_m2": {"r²SCAN": 0.027, "PBEsol": 0.024, "LAK": 0.029}, "as_percent_of_the_clean": {"r²SCAN": 13.5, "PBEsol": 12.1, "LAK": 14.3}, "agreement": "Every method has the resistance rise.", "fOhm_m2_on_every_other_k_point": {"r²SCAN": 0.025, "PBEsol": 0.022, "LAK": 0.027}}, "the_boundary": {"about": "In r²SCAN, against the perfect crystal with as many atoms. An atom is disturbed if its dozen or so nearest neighbours lie, as a root mean square, over 0.25 Å from their places on either side. Those counts, the distances and the holes are of the host's atoms alone. A guest's neighbours reach to 1.25 times its shortest bond to another element, allowing for the atoms' sizes.", "guests": [{"height_over_the_boundary's_plane_A": 0.2, "neighbours_A": [["Cu", 1.75], ["Cu", 1.82], ["Cu", 1.82], ["Cu", 1.87], ["Cu", 1.87]], "Voronoi_volume_A3": 7.6, "Bader_charge_e": -0.29}], "the_guest_in_the_bulk": {"sort": "an added atom", "neighbours_A": [["Cu", 1.83], ["Cu", 1.83], ["Cu", 1.83], ["Cu", 1.83], ["Cu", 1.83], ["Cu", 1.83]], "Voronoi_volume_A3": 6.1, "Bader_charge_e": -0.28}, "farthest_that_a_host_atom_moved_A": 0.27, "with_the_guests": {"repeat's_area_A2": 95.9, "excess_volume_A3_per_A2": 0.24, "disturbed_atoms_per_nm2": 38.6, "thickness_of_their_layer_A": 6.0, "change_in_pairs_within_3.05_A_per_nm2": {"Cu–Cu": -15.6}, "shortest_distances_A": {"Cu–Cu": {"here": 2.3, "in_the_bulk": 2.53}}, "roomiest_hole's_distance_to_its_atoms_A": {"here": 2.0, "in_the_bulk": 1.79}}, "clean": {"repeat's_area_A2": 95.9, "excess_volume_A3_per_A2": 0.21, "disturbed_atoms_per_nm2": 38.6, "thickness_of_their_layer_A": 5.9, "change_in_pairs_within_3.05_A_per_nm2": {"Cu–Cu": -10.4}, "shortest_distances_A": {"Cu–Cu": {"here": 2.29, "in_the_bulk": 2.53}}, "roomiest_hole's_distance_to_its_atoms_A": {"here": 2.0, "in_the_bulk": 1.79}}}, "structure": {"repeat_in_the_plane_A": [[9.1162, 0.0, 0.0], [2.1037, 10.5187, 0.0]], "lower_crystal": {"fills_the_heights_below_A": -0.179, "vectors_A": [[0.7012, 3.5062, 0.0], [-8.415, 3.5062, 0.0], [-2.4544, 0.4909, 0.3576]], "atoms_A": [["Cu", 0.0, 0.0, 0.0]]}, "atoms_between_A": [["Cu", 0.696, 3.5, -0.014], ["Cu", 0.0, 0.0, 0.0], ["Cu", 1.408, 7.018, 0.014], ["Cu", 8.061, 7.503, 0.355], ["Cu", 6.653, 0.491, 0.367], ["Cu", 7.362, 4.0, 0.369], ["Cu", 5.608, 7.992, 0.707], ["Cu", 4.202, 0.979, 0.716], ["Cu", 4.91, 4.492, 0.723], ["Cu", 2.449, 4.984, 1.051], ["Cu", 1.748, 1.465, 1.059], ["Cu", 3.152, 8.487, 1.068], ["Cu", 8.395, 1.959, 1.429], ["Cu", 9.804, 8.978, 1.435], ["Cu", 9.119, 5.48, 1.436], ["Cu", 6.66, 5.97, 1.792], ["Cu", 5.953, 2.461, 1.794], ["Cu", 7.346, 9.454, 1.799], ["Cu", 4.199, 6.46, 2.127], ["Cu", 3.507, 2.949, 2.147], ["Cu", 4.895, 9.94, 2.148], ["Cu", 1.035, 3.435, 2.452], ["Cu", 2.43, 10.441, 2.484], ["Cu", 1.748, 6.959, 2.515], ["Cu", 8.408, 7.439, 2.861], ["Cu", 7.718, 3.956, 2.865], ["Cu", 6.974, 0.4, 2.882], ["Cu", 4.537, 0.894, 3.208], ["Cu", 5.937, 7.91, 3.227], ["Cu", 5.268, 4.45, 3.248], ["Cu", 2.789, 4.924, 3.515], ["Cu", 2.094, 1.381, 3.537], ["Cu", 3.48, 8.409, 3.585], ["Cu", 8.715, 1.879, 3.904], ["Cu", 10.137, 8.903, 3.945], ["Cu", 9.485, 5.437, 3.946], ["Cu", 6.295, 2.419, 4.256], ["Cu", 7.031, 5.935, 4.325], ["Cu", 7.656, 9.34, 4.338], ["Cu", 4.518, 6.388, 4.626], ["Cu", 3.879, 2.89, 4.647], ["Cu", 5.218, 9.836, 4.673], ["Cu", 1.354, 3.343, 4.864], ["Cu", 2.747, 10.374, 4.951], ["Cu", 2.098, 6.909, 5.085], ["Cu", 8.082, 3.929, 5.342], ["Cu", 8.77, 7.369, 5.383], ["Cu", 7.259, 0.307, 5.401], ["Cu", 4.84, 0.834, 5.642], ["Cu", 6.197, 7.764, 5.81], ["Cu", 5.702, 4.504, 5.826], ["Cu", 3.067, 4.774, 5.929], ["Cu", 2.449, 1.322, 5.992], ["Cu", 3.778, 8.373, 6.164], ["Cu", 8.975, 1.791, 6.374], ["Cu", 10.409, 8.911, 6.483], ["Cu", 9.838, 5.388, 6.504], ["Cu", 6.622, 2.346, 6.636], ["Cu", 7.896, 9.134, 6.884], ["Cu", 4.498, 6.25, 7.1], ["Cu", 1.575, 3.16, 7.215], ["Cu", 5.478, 9.853, 7.24], ["Cu", 4.32, 3.047, 7.261], ["Cu", 7.672, 6.356, 7.301], ["Cu", 3.071, 10.379, 7.357], ["Cu", 8.219, 3.89, 7.772], ["Cu", 2.241, 7.119, 7.774], ["Cu", 5.283, 0.731, 7.955], ["Cu", 7.754, 0.402, 8.11], ["Cu", 2.719, 4.816, 8.329], ["Cu", 5.867, 7.74, 8.349], ["H", 8.428, 9.765, 8.427], ["Cu", 2.922, 1.491, 8.464], ["Cu", 6.02, 5.022, 8.525], ["Cu", 9.27, 8.175, 8.705], ["Cu", 6.39, 2.644, 8.961], ["Cu", 9.562, 5.691, 8.98], ["Cu", 3.667, 8.791, 9.131], ["Cu", 0.836, 3.243, 9.424], ["Cu", 0.947, 0.777, 9.481], ["Cu", 4.072, 6.343, 9.546], ["Cu", 7.181, 9.371, 9.686], ["Cu", 4.287, 3.712, 9.771], ["Cu", 7.478, 6.741, 9.885], ["Cu", 4.675, 1.315, 10.117], ["Cu", 7.81, 4.28, 10.203], ["Cu", 10.57, 9.734, 10.27], ["Cu", 1.879, 7.28, 10.324], ["Cu", 8.118, 1.784, 10.373], ["Cu", 4.994, 10.318, 10.699], ["Cu", 2.229, 4.824, 10.713], ["Cu", 5.436, 7.877, 10.844], ["Cu", 2.532, 2.286, 10.877], ["Cu", 5.723, 5.32, 11.089], ["Cu", 8.858, 8.298, 11.302], ["Cu", 6.459, 0.301, 11.358], ["Cu", 6.075, 2.851, 11.392], ["Cu", 9.223, 5.835, 11.529], ["Cu", 3.281, 8.841, 11.758], ["Cu", 9.548, 3.343, 11.823], ["Cu", 0.776, 0.822, 11.88], ["Cu", 3.64, 6.376, 12.01], ["Cu", 3.952, 3.863, 12.263], ["Cu", 6.777, 9.398, 12.267], ["Cu", 7.12, 6.872, 12.44], ["Cu", 4.298, 1.364, 12.442], ["Cu", 7.466, 4.396, 12.715], ["Cu", 10.282, 9.852, 12.808], ["Cu", 7.814, 1.87, 12.872], ["Cu", 1.522, 7.381, 12.887], ["Cu", 1.85, 4.898, 13.17], ["Cu", 4.656, 10.393, 13.295], ["Cu", 2.187, 2.394, 13.352], ["Cu", 5.035, 7.911, 13.368], ["Cu", 5.362, 5.41, 13.61], ["Cu", 8.519, 8.416, 13.832], ["Cu", 5.71, 2.913, 13.842], ["Cu", 6.075, 0.401, 13.845], ["Cu", 8.871, 5.931, 14.051], ["Cu", 9.204, 3.427, 14.296], ["Cu", 2.928, 8.928, 14.313], ["Cu", 0.451, 0.916, 14.353], ["Cu", 3.268, 6.437, 14.507], ["Cu", 3.598, 3.939, 14.76], ["Cu", 6.416, 9.459, 14.798], ["Cu", 3.945, 1.446, 14.871], ["Cu", 6.771, 6.951, 14.957]], "upper_crystal": {"fills_the_heights_above_A": 15.084, "vectors_A": [[9.1162, 0.0, 0.0], [2.1037, 10.5187, 0.0], [0.3506, -2.5011, 0.1192]], "atoms_A": [["Cu", 6.765, 6.955, 15.024]]}}, "run_times": ["relaxations of the guest in the boundary's holes, on the learned potential PET-MAD (251 atoms): 463 s on 32 vCPUs (Intel Xeon).", "r²SCAN relaxation of the boundary with its guest, in our DFT code (251 atoms): 17 s on one H100.", "r²SCAN single points of the grains' perfect crystals, in our DFT code, 2 runs (1 atoms): 8 to 14 s each on one H200.", "r²SCAN relaxation of the clean boundary, in our DFT code (249 atoms): 11 s on one H200.", "relaxations of the guest in the perfect crystal's holes, on the learned potential PET-MAD (145 atoms): 55 s on 32 vCPUs (Intel Xeon).", "r²SCAN relaxation of the guest in the perfect crystal, in our DFT code, 3 runs (144 to 145 atoms): 13 to 20 s each on one H200.", "r²SCAN single point of the perfect supercell, in our DFT code (144 atoms): 45 s on 16 vCPUs (AMD EPYC).", "r²SCAN single point of the guest in the perfect crystal, in our DFT code (145 atoms): 87 s on one H200.", "r²SCAN single point of the perfect supercell, in our DFT code (144 atoms): 127 s on one H200.", "PBEsol relaxation of the bulk, in our DFT code (1 atoms): 6 s on 16 vCPUs (AMD EPYC).", "PBEsol single point of the guest in the perfect crystal, in our DFT code (145 atoms): 83 s on one H200.", "PBEsol single point of the perfect supercell, in our DFT code (144 atoms): 35 s on one H200.", "RPBE relaxation of the bulk, in our DFT code (1 atoms): 6 s on 16 vCPUs (AMD EPYC).", "RPBE single point of the guest in the perfect crystal, in our DFT code (145 atoms): 66 s on one H200.", "RPBE single point of the perfect supercell, in our DFT code (144 atoms): 41 s on one H200.", "r²SCAN single point of the bicrystal with its guests, in our DFT code (251 atoms): 122 s on one H100.", "PBEsol single point of the bicrystal with its guests, in our DFT code (251 atoms): 48 s on one H100.", "PBEsol single points of the grains' perfect crystals, in our DFT code (1 atoms): 14 s on one H200.", "RPBE single point of the bicrystal with its guests, in our DFT code (251 atoms): 54 s on one H100.", "RPBE single points of the grains' perfect crystals, in our DFT code (1 atoms): 12 s on one H200.", "r²SCAN single point of the bicrystal, in our DFT code (249 atoms): 128 s on one H200.", "PBEsol single point of the bicrystal, in our DFT code (249 atoms): 43 s on one H200.", "RPBE single point of the bicrystal, in our DFT code (249 atoms): 45 s on one H200.", "r²SCAN transmission in our DFT code (379 atoms): 270 s on one H100.", "PBEsol transmission in our DFT code (379 atoms): 264 s on one H100.", "LAK transmission in our DFT code (379 atoms): 280 s on one H100.", "r²SCAN transmission in our DFT code (378 atoms): 236 s on one H200.", "PBEsol transmission in our DFT code (378 atoms): 226 s on one H200.", "LAK transmission in our DFT code (378 atoms): 264 s on one H200.", "r²SCAN relaxation of the boundary with its guests taken out again, in our DFT code (249 atoms): 18 s on one H100."]}